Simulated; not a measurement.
{"property": "adsorption energy", "adsorbate": "Cl2", "adsorbate_name": "chlorine", "adsorbate_formula": "Cl2", "surface": "bare rutile SnO₂(110)", "series": ["Adsorption of chlorinating gases on bare rutile SnO₂(110), changing the gas", "Adsorption of Cl2 on bare oxides, changing the oxide", "Adsorption of Cl2 on rutile SnO₂(110), changing how the surface is ended"], "definition": "The energy of the slab with one adsorbate, less those of the relaxed clean slab and the free adsorbate, so that a negative one means binding. It has no zero-point, thermal or spin–orbit term.", "method": "Plane-wave PAW DFT, with a dipole correction and Gaussian smearing of 0.01 eV, extrapolated to none. r²SCAN+rVV10 relaxed the slabs at a cutoff of 570 eV with the Γ point. rev-vdW-DF2, RPBE-D3, HSE06-D3 and ωB97M-V are self-consistent single points on those structures, at 510 eV (570 for ωB97M-V). D3 is the dftd3 library's, with zero damping for RPBE and Becke–Johnson damping for HSE06. The free adsorbate is in a box, at Γ. The DFT code's cutoffs are the middle of a smooth edge, and its single points have its search for lower electronic states. The slab's runs have no spin, and that with the adsorbate was tested for a magnetic state.", "slab": "The slab was cut from the bulk crystal, with 4 trilayers, of which the lowest 2 are held. Its back is bare and relaxed. Its cell has 96 O and 48 Sn, and one adsorbate on one side, which is 0.78 per nm².", "search": "The learned potential PET-MAD with D3 proposed poses from 80 starts and 24 further moves, and a second search proposed other sites for a product. DFT took a few steps in 13 trials, and went on to relax 6. The search was for the whole molecule, and didn't look for its reactions, whose products may lie much lower. Starts were put in contact, so a barrier may lie between the gas and a structure here.", "known_errors": "Against 25 measured energies of small molecules on bare MgO, TiO₂ and ZnO, r²SCAN+rVV10 passed our check. It missed them by 0.12 eV on average (20% of their mean), always binding too strongly, and changes between like cases by 0.08 eV (23%). The other methods' errors in the energies were 9% in rev-vdW-DF2, 17% in RPBE-D3, 24% in HSE06-D3 and 19% in ωB97M-V. None of those adsorbates had Cl, so this case counts as unchecked. In 76 adsorptions of molecules on silicon and, less often, its oxide and nitride, mostly weak ones, the mean differences from our values corrected to CCSD(T) were 8% (0.05 eV) for r²SCAN+rVV10, 10% for rev-vdW-DF2, 12% for ωB97M-V, 15% for RPBE-D3 and 17% for HSE06-D3. In 70 random cases, two searches that were at least as thorough as this one differed by over 0.05 eV in five (by up to 1.2 eV, or about 50%), and in a sixth only one of them found a minimum with the molecule whole. So a lower structure is missed in a few per cent or more. In 25 cases, 1.3 to 2 times the area moved the energy by 0.02 eV on average (1%), and 0.19 at most. In 27 cases on nine crystalline faces, a slab half as thick again moved it by 0.01 eV on average (1%) and 0.08 at most, but on rutile TiO₂(110) the thickness moved it by up to 0.3 eV (12%).", "notes": ["Binding on this face changes with the number of layers. On the bare slab, split water is bound about 0.1 eV (6%) more weakly than with five or six."], "adsorption_energy_eV": {"r²SCAN+rVV10": -0.87, "rev-vdW-DF2": -0.76, "RPBE-D3": -0.62, "HSE06-D3": -0.72, "ωB97M-V": -0.63}, "agreement": "The 5 functionals agree on the sign. They span 0.25 eV, or 29% of r²SCAN+rVV10's value.", "lower_product_from_another_start": {"about": "So in r²SCAN+rVV10 the whole adsorbate is at best metastable. The barrier to this wasn't calculated and may be high, and other products may lie lower.", "binding": "It is split into Cl (bonded to the surface's O) and Cl (bonded to the surface's Sn). Within the adsorbate 1 Cl–Cl bond opened.", "energy_from_the_same_zero_eV": {"r²SCAN+rVV10": -1.44, "rev-vdW-DF2": -1.1, "RPBE-D3": -1.0, "HSE06-D3": -1.45, "ωB97M-V": -1.51}}, "log10_of_the_desorption_rate_per_s": {"about": "Only an estimate, which takes the binding energy for the barrier. Its prefactor of 1e15 per second is assumed, and could be off by two or three powers of ten. Each 0.1 eV of error in the energy is about another, and r²SCAN+rVV10 mostly binds too strongly, so the true rate is probably higher, and may lie outside the range. A reaction may come first.", "150 °C": {"r²SCAN+rVV10": 5, "range_over_the_functionals": [5, 8]}, "300 °C": {"r²SCAN+rVV10": 7, "range_over_the_functionals": [7, 10]}}, "in_r²SCAN+rVV10": {"geometry": {"about": "A bond here is a distance within 0.4 Å of the sum of two covalent radii, or 0.3 Å with H.", "binding": "1 of its Cl is bonded to 1 Sn of the surface.", "bonds_to_the_surface": {"adsorbate Cl to surface Sn (which had bonds to 5 O)": {"ang": [2.73], "bond_index_ICOBI": [0.3]}}, "height_of_its_lowest_Cl_over_the_outermost_O_ang": 1.06, "its_most_changed_bonds_free_and_adsorbed_ang": {"Cl–Cl": [[1.99, 2.08]]}, "largest_move_in_the_slab_but_for_H_ang": {"O": 0.24}, "shortest_distance_to_its_periodic_images_ang": 10.78}, "parts_of_the_energy_eV": {"straining_the_slab": 0.22, "straining_the_adsorbate": 0.07, "joining_the_two_in_those_shapes": -1.16}, "rVV10's_term_within_the_whole_eV": -0.26, "bader_charges_e": {"net_on_the_adsorbate's_atoms": -0.07, "at_its_closest_bonds_before_and_after": {"adsorbate Cl": [0.0, 0.0], "surface Sn (which had bonds to 5 O)": [2.53, 2.54]}}, "dipole_of_the_free_adsorbate_debye": 0.0, "shift_of_the_vacuum_level_on_adsorption_eV": -0.13, "vibrations": {"about": "Harmonic and unscaled. The slab is fixed but for atoms bonded to the adsorbate (unless 6.5 or more times as heavy as their partner), so some modes are partly the slab's. The zero-point change is with all of it fixed. The adsorbed list has only modes with over 12% of their kinetic energy on the adsorbate. Modes against the surface are rough, and those under 100 cm⁻¹ aren't listed.", "free_per_cm": [554], "adsorbed_per_cm": [415, 214, 184, 160], "change_of_zero_point_energy_on_adsorption_eV": 0.03}, "structure": {"about": "In Å, from the slab's nearest atom, with z along the outward normal.", "cell_ang": [[11.709, 0.0, 0.0], [4.018, 10.997, 0.0], [0.0, 0.0, 30.0]], "adsorbate": ["Cl 2.27 -3.26 1.99", "Cl 1.20 -1.72 1.09"], "nearest_atoms_of_the_slab": ["O 0.00 0.00 0.00", "Sn 1.76 -2.52 -1.47", "O -0.29 -2.46 -1.49", "O 2.41 -0.57 -1.49", "O 3.76 -5.38 0.03", "O 1.18 -4.48 -1.18", "O 3.80 -2.65 -1.18", "Sn -1.45 -0.76 -1.19", "Sn 1.21 1.10 -1.19", "O -2.71 -1.69 0.02"]}}, "orbital_levels_from_the_vacuum_eV": {"about": "A thin slab's edges differ from a thick crystal's, and may be those of either face. An empty level within 1.2 eV of the vacuum is left out.", "r²SCAN+rVV10": {"clean_slab_over_the_whole_zone": {"highest_filled": -7.83, "lowest_empty": -6.4}, "free_adsorbate": {"highest_filled": -7.58, "lowest_empty": -4.12}, "with_the_adsorbate_on_the_mesh": {"highest_filled": -7.69, "lowest_empty": -6.26, "shares_of_those_on_the_adsorbate": [0.14, 0.01]}}, "HSE06": {"clean_slab_over_the_whole_zone": {"highest_filled": -8.64, "lowest_empty": -6.22}, "free_adsorbate": {"highest_filled": -8.32, "lowest_empty": -3.57}, "with_the_adsorbate_on_the_mesh": {"highest_filled": -8.46, "lowest_empty": -6.03, "shares_of_those_on_the_adsorbate": [0.17, 0.01]}}}, "runs_below": "They are those on the slab with its adsorbate, and any that ran out of memory. The references' had like inputs, and are left out with their warnings. The first steps were stopped after six on purpose, which the DFT code can call a failure.", "run_times": ["search for poses with the learned potential PET-MAD-S 1.6.0 and D3 (146 atoms): 1,052 s on 16 vCPUs (AMD EPYC).", "r²SCAN+rVV10 first steps from several poses in the DFT code, 4 runs (146 atoms): 179 to 446 s each on 8 vCPUs (AMD EPYC).", "r²SCAN+rVV10 relaxation, 4 runs (146 atoms): 175 to 504 s each on 8 vCPUs (AMD EPYC, Intel Xeon).", "relaxations with a learned potential, and not DFT (146 atoms): 18 s on one shared H100.", "r²SCAN+rVV10 forces at displaced structures, for vibrations, in the DFT code (146 atoms): 768 s on 8 vCPUs (Intel Xeon).", "r²SCAN+rVV10 single point, 2 runs (146 atoms): 182 to 276 s each on 8 vCPUs (AMD EPYC).", "rev-vdW-DF2 and RPBE single points, 2 runs (146 atoms): 70 to 127 s each on 8 vCPUs (AMD EPYC, Intel Xeon).", "HSE06 single point, 2 runs (146 atoms): 513 to 634 s each on 8 vCPUs (AMD EPYC, Intel Xeon).", "ωB97M-V single point, 2 runs (146 atoms): 1,583 to 4,616 s each on 8 vCPUs (AMD EPYC, Intel Xeon)."]}